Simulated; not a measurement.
{"property": "capture of carriers at a defect's level", "host": "crystalline InGaZnO₄, with Ga and Zn ordered in rows", "formula": "InGaZnO4", "space_group": "P2/m", "defect": "P on a site of O", "symbol": "P_O", "level": "(0/-1)", "lies_on": "site 3 of O's 4 kinds (2 Ga and 2 Zn at a mean 2.03 Å in the crystal)", "series": ["Capture at the levels of P_O in crystalline InGaZnO₄, with Ga and Zn ordered in rows", "Capture at the (0/-1) level of P_O in crystalline InGaZnO₄, with Ga and Zn ordered in rows, alone and with a neighbouring defect", "Capture at the (0/-1) level of defects on a site of O in crystalline InGaZnO₄, with Ga and Zn ordered in rows", "Capture at the (0/-1) level of P on an anion's site, in several hosts"], "method": "Every value is calculated by DFT, and not measured, in our plane-wave PAW DFT code. Each is under its method's name: the screened hybrid HSE06; DD-r²SCAN, which is r²SCAN with a share of 1/ε∞ = 0.247 of unscreened exact exchange; the middle-range hybrid HISS; or plain r²SCAN, whose gap is too narrow. The cell has 168 sites, on r²SCAN's lattice, with one mean-value k-point and smooth cutoffs centred on 510 eV (HSE06 and HISS) and 540 eV (DD-r²SCAN and r²SCAN). Each charge's start came from a search of many sites, shapes and spins in r²SCAN and HSE06. HSE06 relaxed those starts. To find two states that a downhill path joins, one charge's structure is then given the other charge and relaxed. Each method relaxed both states at those spins, and followed each along the line through the minima, with closed shells kept unpolarised. Lower electronic states were searched for at both minima's structures, and not at the other points. The points take a looser SCF tolerance than the default, which moved a test's energy by under 0.2 meV. Where the carrier leaves its orbital on the defect, the difference of the two curves is extended as a straight line. Levels have Kumagai and Oba's correction (Phys. Rev. B 89, 195205), and count from that method's own band edges. The ions beyond the cell are added, as a second vibration that a point charge displaces, to the relaxation energies, Huang–Rhys factors, light, barriers and cross-sections. Cross-sections follow Alkauskas, Yan and Van de Walle (Phys. Rev. B 90, 075202), on each method's anharmonic curves. All take HSE06's electron–phonon coupling with the bands within 26 meV of the edge, uncorrected for the cell's charge, and a point charge's Sommerfeld factor at HSE06's harmonic mean mass. That analysis is by our own code. There is no spin–orbit coupling, dispersion term, vibrational entropy or narrowing of the gap by vibrations.", "lab_check": {"result": "This kind missed most of the marks that were set before it was compared with measurements. Only its levels passed. The figures are HSE06's, mostly for Si, Ge and GaN, and no gate oxide or silicon nitride was checked.", "levels": "Passed in HSE06 and DD-r²SCAN, and missed in the other two. 55 of 57 were found, and missed by 0.13 eV on average (10% of the gap), and by up to 0.67. DD-r²SCAN's missed by 0.13, HISS's by 0.18 and r²SCAN's by 0.28. Differences within a host missed by 0.14 eV, which is 90% of their mean size, though those over 0.2 eV had the right sign in 93% of pairs. The only three in oxides (Ga₂O₃ and ZnO) were all about 0.4 eV too shallow (34 to 71% of their depth). HSE06's gaps of GaN and AlN are 8% too narrow, and the other hybrids' 5 to 16% too wide. Oxides' gaps may be further off.", "relaxation_energies": "Missed. 20 were too large by 0.17 eV on average (53% of the measured mean), as an offset and not a factor, and the other hybrids' were larger still. In GaN about 0.07 eV of that comes from how the measured ones are defined. Changes within a host were good to 28%, and those over 0.1 eV had the right sign in 96% of pairs. Ten phonon energies were 37% too low, largely as they leave out the ions beyond the cell.", "light": "Missed. All 16 energies were too low, by 0.45 eV on average (17%; DD-r²SCAN's missed by 12% and HISS's by 11%) and by up to 1.3 in ZnO, though changes over 0.2 eV within a host all had the right sign. Ten widths in GaN were within 11% on average, but their order was unreliable.", "cross_sections": "Missed badly. 30 of 44 got a value. The 16 that release under three times their relaxation energy were off by a median factor of 10, and by up to 10⁵. The other 14 were off by a median factor of about 6,000, and by up to 10¹⁰ or more, nearly all too low, as were all 7 at attractive centres.", "barriers": "Missed. The cross-sections' own had a value for only 11, which missed by 0.02 eV on average, or as much as their size. Of the 16 classical barriers on the curves, 8 were under 0.1 eV, and the rest were 0.12 to 2.3 eV. So a high barrier or a small cross-section here doesn't show that the real capture is slow."}, "known_error": "A random sample, of 69 levels of 25 defects, was repeated in HSE06 in a cell about twice as large, at one k-point. In gaps over 2 eV the levels moved by 0.3% of the gap on average, the relaxation energies by 1.5% of their mean and the barriers by 5% of theirs. In narrower gaps those were 1.3%, 7% and 27%, the last mostly in a few cases. Cross-sections typically moved under twofold, but at worst by over 10⁵ (in Ge). By the later, fuller set of those repeats, about one in nine distances between the minima, and one in seven Huang–Rhys factors, moved by 10% or more. Searching 26 crossings in all coordinates changed their barriers by about 20% of their mean, and lowered 5 by over 0.1 eV. In a small cell, VASP's HSE06 repeated 172 sums of the two relaxation energies to 0.3% of their mean in the wider gaps, and to 0.5% in the narrower. In one more it ended in another electronic state, and was 55% higher. A barrier that rests on an extended curve is rough. Searching 47 defects again, with three times the random moves, found a state that was over 0.1 eV lower at 5 of their 154 stable charges (3%), all in oxides.", "definitions": "Q is the mass-weighted distance along the straight line from the higher charge's minimum (x = 0) to the lower's (x = 1). A charge's relaxation energy is its energy at the other's structure above its own minimum. Its phonon energy is from the cell's curvature along Q about that minimum, and its Huang–Rhys factor counts the phonons in its relaxation. A barrier on the curves is the least classical energy at which the two states meet, with the carrier at its band's edge. Tunnelling or a crossing off the line can make a real activation energy far lower, and a repulsive centre's field adds to it. Marcus's is (released − λ)²/4λ, for the mean relaxation energy λ, where the two are within twofold. A capture is inverted if it releases more than the final charge's relaxation energy. Light's energies are vertical ones, between the level and that band's edge. They're given where they lie in the gap and both charges keep the carrier on the defect, and don't show that it glows. A width is at half height, for a Gaussian. It takes one vibration along the line for all those in the cell, and so is narrower than they would give wherever soft and stiff ones both take part. A cross-section is for direct capture by many phonons alone, into one final structure, and is the coefficient over √(3kT/m), with the density-of-states mass. It leaves out capture through excited or hydrogen-like states, other vibrations, Auger capture and light, so a real one can be far larger. The carrier is taken to be in its band, though many oxides trap holes by themselves. A host's atom between the sites, with an empty site beside it, has sometimes just swung aside by about 1 Å, with its bonds whole. A small v is a vacancy.", "notes_with_values_in_HSE06_unless_they_name_another_method": ["Some of these results are doubtful; see the notes after them."], "band_gap_eV": {"HSE06": 3.02, "DD-r²SCAN": 4.08, "HISS": 4.04, "r²SCAN": 1.79}, "level_above_valence_band_eV": {"HSE06": 2.53, "DD-r²SCAN": 3.12, "HISS": 3.11, "r²SCAN": 1.67}, "distance_between_the_minima_u½Å": {"HSE06": 5.14, "DD-r²SCAN": 5.17, "HISS": 5.0, "r²SCAN": 4.93}, "longest_move_of_an_atom_Å": {"HSE06": 0.41, "DD-r²SCAN": 0.4, "HISS": 0.38, "r²SCAN": 0.39}, "part_of_each_relaxation_energy_from_ions_beyond_the_cell_eV": 0.26, "states": [{"charge": 0, "net_spin_μB": 1, "structure_in_HSE06": "One P lies on a 4-fold site of O, with 2 Ga at 2.21 to 2.22 Å and 2 Zn at 2.22 to 2.42 Å.", "relaxation_energy_eV": {"HSE06": 1.01, "DD-r²SCAN": 1.08, "HISS": 1.14, "r²SCAN": 0.85}, "phonon_energy_meV": {"HSE06": 17, "DD-r²SCAN": 18, "HISS": 19, "r²SCAN": 16}, "Huang_Rhys_factor": {"HSE06": 47.0, "DD-r²SCAN": 50.0, "HISS": 51.0, "r²SCAN": 41.0}}, {"charge": -1, "net_spin_μB": 0, "structure_in_HSE06": "One P lies on a 4-fold site of O, with 2 Ga at 2.19 to 2.20 Å and 2 Zn at 2.20 to 2.23 Å.", "relaxation_energy_eV": {"HSE06": 0.93, "DD-r²SCAN": 1.02, "HISS": 1.07, "r²SCAN": 0.79}, "phonon_energy_meV": {"HSE06": 16, "DD-r²SCAN": 17, "HISS": 18, "r²SCAN": 16}, "Huang_Rhys_factor": {"HSE06": 44.0, "DD-r²SCAN": 48.0, "HISS": 50.0, "r²SCAN": 37.0}}], "electron_capture": {"reaction": "P_O(0) + e⁻ → P_O(-1)", "centre": "neutral", "energy_released_eV": {"HSE06": 0.49, "DD-r²SCAN": 0.96, "HISS": 0.94, "r²SCAN": 0.12}, "barrier_on_the_curves_eV": {"HSE06": 0.06, "DD-r²SCAN": 0.0, "HISS": 0.0}, "Marcus's_barrier_eV": {"HSE06": 0.06, "DD-r²SCAN": 0.0, "HISS": 0.01, "r²SCAN": 0.15}, "absorbed_light_that_frees_the_carrier_eV": {"HSE06": 1.49, "DD-r²SCAN": 2.04, "HISS": 2.08, "r²SCAN": 0.96}, "direct_multiphonon_cross_section_at_300_K_cm²": {"HSE06": 1.8e-16, "DD-r²SCAN": 1.9e-15, "HISS": 1.5e-15, "r²SCAN": 2.6e-18}, "its_range_among_the_hybrids_in_decades": 1.0, "in_HSE06": {"coupling_eV_per_u½Å": 0.0074, "coupling_taken_at": "P_O(-1)", "Sommerfeld_factor_at_300_K": 1.0, "coefficient_at_300_K_cm³_per_s": 4.2e-09, "cross_section_cm²": {"150 K": 9.8e-17, "450 K": 2.2e-16}, "its_activation_energy_near_300_K_eV": 0.02}}, "hole_capture": {"reaction": "P_O(-1) + h⁺ → P_O(0)", "centre": "attractive", "energy_released_eV": {"HSE06": 2.53, "DD-r²SCAN": 3.12, "HISS": 3.11, "r²SCAN": 1.67}, "Marcus's_barrier_eV": {"HSE06": 0.63, "DD-r²SCAN": 1.02, "HISS": 0.91, "r²SCAN": 0.22}, "emitted_light_eV": {"HSE06": 1.53, "DD-r²SCAN": 2.04, "HISS": 1.96, "r²SCAN": 0.83}, "its_width_at_0_K_eV": {"HSE06": 0.4, "DD-r²SCAN": 0.41, "HISS": 0.42, "r²SCAN": 0.38}, "doubts_on_the_cross_section": "An attractive centre often captures much faster through its hydrogen-like states.", "direct_multiphonon_cross_section_at_300_K_cm²": {"HSE06": 7.1e-22, "DD-r²SCAN": "under 1e-24", "HISS": "under 1e-24", "r²SCAN": 8.2e-17}, "in_HSE06": {"coupling_eV_per_u½Å": 0.0064, "coupling_taken_at": "P_O(0)", "Sommerfeld_factor_at_300_K": 18.0, "coefficient_at_300_K_cm³_per_s": 5.7e-15, "cross_section_cm²": {"150 K": 6.2e-23, "450 K": 7.7e-21}, "its_activation_energy_near_300_K_eV": 0.13}}, "agreement_between_methods": {"the_level_lies": {"in the gap's upper half": "HSE06, DD-r²SCAN, HISS and r²SCAN"}, "the_lower_barrier_on_the_curves_is": {"the electron's": "HSE06, DD-r²SCAN, HISS and r²SCAN"}, "the_electron's_capture_is": {"not inverted": "HSE06, DD-r²SCAN, HISS and r²SCAN"}, "the_hole's_capture_is": {"inverted": "HSE06, DD-r²SCAN, HISS and r²SCAN"}, "range_of_λ_among_the_hybrids_as_percent_of_its_mean": 13}, "atoms_in_HSE06": {"orbital_that_takes_the_carrier": "By Löwdin's projections at x = 0.5 and one k-point, which can make like atoms differ, it has 55% on P1 (mostly p), 8% on O1 (mostly p), 7% on O2 (mostly p) and 6% on Zn2 (mostly d), and 1% on the half of the atoms that is furthest from the defect.", "bonds_and_near_distances_that_change_most_Å_from_0_to_-1": ["O1–In1 3.170 → 2.550", "In2–O2 3.159 → 2.545", "Zn2–P1 2.421 → 2.228", "In2–O5 2.249 → 2.378", "In1–O4 2.247 → 2.375", "Zn2–O3 2.044 → 2.164"], "columns": "atom | place at x = 0, in Å from the defect's middle | move to x = 1, in Å | moments at x = 0 and 1, in μB | Bader charges likewise", "nearest_atoms": ["P1 | 0.00 0.00 0.00 | -0.01 0.00 0.16 | 0.51 0.00 | -0.72 -1.01", "Ga1 | -1.91 1.01 -0.46 | 0.07 -0.03 -0.04 | 0.02 0.00 | 1.74 1.68", "Ga2 | -0.08 -2.17 -0.46 | 0.01 0.07 -0.05 | 0.02 0.00 | 1.74 1.68", "Zn1 | 1.88 1.08 -0.47 | -0.06 -0.03 -0.01 | 0.03 0.00 | 1.19 1.15", "Zn2 | -0.02 -0.01 2.42 | -0.03 -0.01 -0.03 | 0.09 0.00 | 1.29 1.20", "O3 | 1.74 0.99 2.18 | 0.09 0.05 0.08 | 0.04 0.00 | -1.33 -1.35", "In1 | -0.04 -1.94 5.25 | -0.02 -0.03 -0.22 | 0.00 0.00 | 1.98 1.99", "In2 | -1.70 0.93 5.26 | -0.04 -0.01 -0.22 | 0.00 0.00 | 1.98 1.99"]}, "curves_in_HSE06": {"columns": "x | Q in u½Å | the cell's energy in eV above its own minimum, of P_O(0) | of P_O(-1). Brackets mark a point that the curve leaves out, as one charge's electrons are changing their state there or before it, and a dash one that wasn't obtained.", "points": ["-1.37 | -7.03 | 2.635 | (4.203)", "-1.06 | -5.43 | 1.434 | (3.018)", "-0.74 | -3.79 | 0.636 | (2.085)", "-0.41 | -2.10 | 0.177 | 1.339", "0.00 | 0.00 | 0.000 | 0.666", "0.25 | 1.28 | 0.054 | 0.379", "0.50 | 2.57 | 0.203 | 0.175", "0.75 | 3.85 | 0.434 | 0.047", "1.00 | 5.14 | 0.746 | 0.000", "1.44 | 7.41 | 1.600 | 0.229", "1.68 | 8.62 | 2.359 | 0.679", "1.89 | 9.72 | 3.415 | 1.489", "2.07 | 10.65 | (4.782) | 2.699"]}, "host_crystal": {"primitive_cell_Å": ["6.6346 0.0248 0.0275", "-1.6479 2.8543 0.0000", "1.6985 0.9806 8.6074"], "supercell_matrix": [[-2, -3, 1], [0, 3, -1], [-1, -3, -1]], "nearest_image_Å": 13.2, "means_over_directions_in_r²SCAN": {"optical_permittivity": 4.05, "static_permittivity": 11.9, "mean_longitudinal_optical_phonon_meV": 70}, "masses_of_one_band_and_valley_in_HSE06": {"electron": {"density_of_states": 0.25, "harmonic_mean": 0.25}, "hole": {"density_of_states": 2.1, "harmonic_mean": 1.7}}}, "notes_on_the_results": {"notes_with_values_in_HSE06_unless_they_name_another_method": ["P_O(0) is never the lowest charge (a negative U), by at least 0.05 eV: +1 and -1 are equal at 2.56 eV from the valence band's edge, though their lowest states and its own aren't all on one kind of site.", "This P_O(-1) lies 0.02 eV above the lowest that was found at that charge, which lies on site 4 of O's 4 kinds (3 In and 1 Zn at a mean 2.12 Å in the crystal). The level between the two charges' lowest states, which needs a change of site, is at 2.51 eV from the valence band's edge."]}, "run_times": ["HSE06 relaxation and search for lower electronic states in our DFT code, 3 runs (168 atoms): 23 to 28 s each on one H100.", "HSE06 in our DFT code: both charges' relaxations, the points of both curves, and the searches for lower electronic states (168 atoms): 208 s on one H100.", "HSE06 relaxation of the perfect supercell, and band edges in the primitive cell, in our DFT code (168 atoms): 20 s on one H200.", "HSE06 electron–phonon couplings with the band edges in our DFT code (168 atoms): 192 s on one H100.", "DD-r²SCAN in our DFT code: both charges' relaxations, the points of both curves, and the searches for lower electronic states (168 atoms): 284 s on one H100.", "DD-r²SCAN relaxation of the perfect supercell, and band edges in the primitive cell, in our DFT code (168 atoms): 27 s on one H200.", "HISS in our DFT code: both charges' relaxations, the points of both curves, and the searches for lower electronic states (168 atoms): 268 s on one H100.", "HISS relaxation of the perfect supercell, and band edges in the primitive cell, in our DFT code (168 atoms): 41 s on one H200.", "r²SCAN in our DFT code: both charges' relaxations, the points of both curves, and the searches for lower electronic states (168 atoms): 902 s on 32 vCPUs (AMD EPYC 9755).", "r²SCAN relaxation of the perfect supercell, and band edges in the primitive cell, in our DFT code (168 atoms): 18 s on 32 vCPUs (AMD EPYC)."]}